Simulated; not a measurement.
{"formula": "Li2FeBr4", "space_group": "Cmmm", "property": "surface energy and band edges", "of": {"face": "(2 0 1)", "termination": "Br, with Li2FeBr2 at 0.08 Å beneath it as cut"}, "method": {"name": "r²SCAN+U (U = 2.5 eV on Fe) on a slab", "program": "dft", "known_error": "Magnets with a gap are untested, and on ten faces of other crystals ionisation energies were on average 0.8 eV too low in r²SCAN and 0.4 eV off in HSE06, and up to 1.7 and 1.1 too low. No slab in those tests had a U."}, "notes": ["The slab was started in the crystal's magnetic order, and no other was tried at the face.", "The band edges are the crystal's own, and leave out the face's states in the gap.", "The moments are sizes, for each element's outermost atoms, however deep those lie. Each is within a sphere whose radius is about 0.4 of its atom's shortest bond, so a change in that bond at the face changes the value by that alone.", "The cut breaks 6.7 Li–Br (2.76 Å) and 3.4 Fe–Br (2.67 Å) bonds per nm², for the two new faces together.", "The slab is bare and stoichiometric. A learned potential (PET-OMat) chose its cut and starting positions, from which r²SCAN+U relaxed it, with its middle held. A reconstruction may have been missed.", "The remaining notes are on the crystal's structure and ground state.", "In our tests on five chlorides and bromides, the gap in r²SCAN with a U was up to 1.5 eV too narrow.", "r²SCAN+U can choose the wrong magnetic order, or give one to a crystal that really has none."], "caution": "Some of these results are doubtful; see the notes after them.", "values": {"surface_energy_J_per_m2": 0.16, "ionisation_energy_eV": 6.53, "electron_affinity_eV": 3.2, "gap_at_face_eV": 3.02, "filled_surface_states_above_valence_top_eV": 0.14, "empty_surface_states_below_conduction_bottom_eV": 0.17, "tensile_surface_stress_averaged_over_directions_N_per_m": 0.4, "outer_atoms_move_out_from_slab_middle_A": {"Br": 0.27}, "moment_within_spheres_of_topmost_atoms_μB": {"Fe": 3.62}, "their_moment_within_spheres_in_the_crystal_μB": {"Fe": 3.64}}, "structure": {"cell": {"a": 7.832, "b": 10.814, "c": 3.877}, "sites": [["Li", "4e", 0.25, 0.25, 0], ["Fe", "2c", 0.5, 0, 0.5], ["Br", "4g", 0.2649, 0, 0], ["Br", "4j", 0, 0.2579, 0.5]], "relaxed_in": "r²SCAN+U (U = 2.5 eV on Fe)", "starting_structure": "a calculated one from the Materials Project", "slab": {"atoms": 84, "thickness_A": 16.5, "surface_cell": {"a": 10.81, "b": 11.02, "gamma": 90.0}}}, "ground_state": {"method": "r²SCAN+U", "program": "dft", "energy_above_hull_meV_per_atom": 2, "magnetic_order": "antiferromagnetic"}, "notes_on_the_results": {"notes": ["A calculation of the band edges in HSE06 failed.", "In the slab's middle, the orbitals that have a U started from the crystal's own filling. Near its faces they went on from a thinner slab's, which had started from that too. The free atoms were slightly shaken. Some or all of the outer Fe ions ended in another filling than the crystal's. The outer ions' other fillings weren't searched, and one may lie lower."]}, "run_times": {"this_property": ["The learned potential PET-OMat, first guess at the structure, which DFT may not use (14 atoms): 11 s on 4 vCPUs (AMD EPYC).", "The learned potential PET-OMat, screening and relaxations of candidate slabs, 3 runs (at most 96 atoms): from 43 s (1 face) to 6.5 min (13 faces) on 16 vCPUs (AMD EPYC), summing to 8.2 min.", "r²SCAN+U relaxation in a fixed cell, 9 runs (spin-polarised): from 38 s (14 atoms, 36 k-points, 4 steps) to 18 min (84 atoms, 4 k-points, cell with vacuum, 4 steps) on 16 vCPUs (AMD EPYC), summing to 55 min.", "r²SCAN+U single point (14 atoms, 36 k-points, spin-polarised): 18 s on 4 vCPUs (AMD EPYC).", "r²SCAN+U single point, 11 runs (spin-polarised): from 11 s (28 atoms, 24 k-points) to 2.4 min (84 atoms, 6 k-points, cell with vacuum) on 16 vCPUs (AMD EPYC), summing to 10 min.", "r²SCAN+U single point with band energies, 3 runs (spin-polarised, cell with vacuum): from 4.4 min (56 atoms, 12 k-points, bands at 26 k-points) to 5.4 min (84 atoms, 6 k-points, bands at 17 k-points) on 16 vCPUs (AMD EPYC), summing to 14 min.", "r²SCAN+U single point with band energies, 2 runs (14 atoms, bands at 1 k-point, spin-polarised): 13 s (20 k-points) and 20 s (30 k-points) on 4 vCPUs (AMD EPYC).", "HSE06 single point with band energies, 2 runs (14 atoms, 20 k-points, bands at 8 k-points, spin-polarised): 19 to 26 s each on 16 vCPUs (AMD EPYC).", "PBEsol+U single point, 2 runs (14 atoms, 8 k-points, spin-polarised): 6 s each on 4 vCPUs (AMD EPYC).", "PBEsol+U search for the lowest filling of the orbitals (14 atoms, 8 k-points, spin-polarised, light settings): 85 s on 4 vCPUs (AMD EPYC).", "HSE06 single point, with its SCF unconverged, 2 runs (56 atoms, 4 k-points, spin-polarised, cell with vacuum): 7.3 to 12 min each on 32 vCPUs (AMD EPYC).", "HSE06 single point, with its SCF unconverged, 4 runs (spin-polarised, cell with vacuum): from 2.1 min (28 atoms, 4 k-points) to 14 min (56 atoms, 2 k-points) on 16 vCPUs (AMD EPYC), summing to 30 min.", "Together these used 42 vCPU-hours.", "These runs were for 3 cuts of its faces together."]}}